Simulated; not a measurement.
{"formula": "Sr3CuMnO6", "space_group": "C2/c", "property": "Bader charges", "method": {"name": "r²SCAN+U (U = 3 eV on Cu and 1.7 eV on Mn), with Bader's analysis of the density", "program": "our DFT code", "known_error": "In our tests on over 100 crystals, our DFT code's and VASP's mean charges of an element differed by 0.01 e in the median, and by about 0.3 e at most, in perchlorates, where our DFT code's match a calculation with all the electrons."}, "notes": ["Sites are numbered by element in the order of the structure's list, and are given only where an element's atoms differ by 0.05 e or more.", "A Bader charge is not an oxidation state: in a salt it's usually smaller, and in an alloy it also counts how the atoms share the space.", "Our own script averages the atoms' charges, and gives any maximum of the density on a bond between two like atoms of a non-metal or metalloid to those atoms.", "The remaining notes are on the crystal's structure and ground state.", "In our tests on ten oxides and oxychlorides of divalent Cu, the gap in r²SCAN with a U missed measured ones by 0.4 eV on average, and was from 1.0 too narrow to 0.4 too wide.", "r²SCAN+U can choose the wrong magnetic order, or give one to a crystal that really has none.", "Where Cu is beyond divalent, the gap and the moments can be false: r²SCAN with a U gave both to LaCuO₃, whose films are paramagnetic metals (Wang et al., arXiv:2504.07369, 2025)."], "values": {"mean_charges_e": {"Sr": 1.59, "Cu": 1.07, "Mn": 1.95, "O": -1.3}, "charges_of_unlike_sites_e": {"O1": -1.28, "O2": -1.33, "O3": -1.28}, "mean_basin_volumes_Å3": {"Sr": 15.9, "Cu": 11.3, "Mn": 6.6, "O": 13.2}}, "structure": {"cell": {"a": 9.092, "b": 9.638, "c": 6.638, "beta": 93.47}, "sites": [["Sr", "4e", 0, 0.1024, 0.25], ["Sr", "8f", 0.1845, 0.4265, 0.3804], ["Cu", "4e", 0, 0.7032, 0.25], ["Mn", "4c", 0.25, 0.25, 0], ["O", "8f", 0.0625, 0.3364, 0.0398], ["O", "8f", 0.147, 0.0825, 0.9273], ["O", "8f", 0.2171, 0.312, 0.7233]], "relaxed_in": "r²SCAN+U (U = 3 eV on Cu and 1.7 eV on Mn)", "starting_structure": "a calculated one from the Open Quantum Materials Database"}, "ground_state": {"method": "r²SCAN+U", "program": "our DFT code", "energy_above_hull_meV_per_atom": 12, "magnetic_order": "antiferromagnetic"}, "run_times": {"this_property": ["Our DFT code, r²SCAN+U single point with Bader charges (22 atoms, 128 k-points, spin-polarised): 99 s on 16 vCPUs (AMD EPYC)."]}}